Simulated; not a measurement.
{"formula": "Rb2ZnCrS4", "space_group": "Fddd", "property": "electric field gradients and quadrupole couplings", "method": {"name": "r²SCAN+rVV10", "program": "dft", "known_error": "In our tests on 74 crystals, none a known magnet or with a U, 83 quadrupole couplings lay typically 10% from the measured ones, but small ones can be far off, and in four salts with nearly degenerate d orbitals Fe's Mössbauer splittings were mostly 1.6 to 3 times too large."}, "notes": ["The gradients are for atoms at rest. Vzz is the tensor's principal value of largest size. A coupling is the size of eQVzz/h, for the isotope's tabulated quadrupole moment Q (Stone, IAEA, INDC(NDS)-0833, 2021).", "The gradients are those of the magnetic state, whose order, uneven filling of the orbitals or slight distortion can give a site a gradient or an asymmetry that the structure's symmetry forbids. Where it makes a site's atoms differ, the largest is given. An NQR line leaves out the hyperfine field of that order, which would split it.", "The remaining notes are on the crystal's structure and ground state.", "Without a U, the gap in r²SCAN+rVV10 of a compound with moments on an open d shell can be several times too narrow.", "r²SCAN+rVV10 can choose the wrong magnetic order, or give one to a crystal that really has none."], "values": {"sites": {"Rb": {"Vzz_1e21_V_per_m2": 3.87, "asymmetry": 0.47, "isotope": "87Rb", "quadrupole_coupling_size_MHz": 12.5, "highest_NQR_line_MHz": 6.47}, "Zn": {"Vzz_1e21_V_per_m2": -2.62, "asymmetry": 0.31, "Vzz_axis": "along a", "isotope": "67Zn", "quadrupole_coupling_size_MHz": 7.74, "highest_NQR_line_MHz": 2.28}, "Cr": {"Vzz_1e21_V_per_m2": 0.27, "asymmetry": 0.51, "isotope": "53Cr", "quadrupole_coupling_size_MHz": 0.965, "highest_NQR_line_MHz": 0.503}, "S": {"Vzz_1e21_V_per_m2": -5.62, "asymmetry": 0.11, "isotope": "33S", "quadrupole_coupling_size_MHz": 9.43, "highest_NQR_line_MHz": 4.72}}}, "structure": {"origin_choice": 2, "cell": {"a": 5.639, "b": 13.105, "c": 23.309}, "sites": [["Rb", "16g", 0.125, 0.125, 0.3025], ["Zn", "8a", 0.125, 0.125, 0.125], ["Cr", "8b", 0.125, 0.125, 0.625], ["S", "32h", 0.1077, 0.2792, 0.8223]], "relaxed_in": "r²SCAN+rVV10", "starting_structure": "a calculated one from the Alexandria database"}, "ground_state": {"method": "r²SCAN+rVV10", "program": "dft", "energy_above_hull_meV_per_atom": 67, "magnetic_order": "antiferromagnetic"}, "run_times": {"this_property": ["r²SCAN+rVV10 single point with electric field gradients (32 atoms, 60 k-points, spin-polarised): 91 s on 16 vCPUs (Intel Xeon)."]}}